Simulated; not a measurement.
{"formula": "Cu2MgSiS4", "space_group": "Pmn2_1", "property": "relaxed structure and ground state", "method": {"name": "revPBE", "program": "dft", "in_general": "The crystal is relaxed with density functional theory in a plane-wave PAW code, using revPBE, a GGA functional, with spin. DFT starts from a learned potential's guess (PET-MAD or PET-OMat) where that lies near the starting structure, and from the starting structure too where the guess goes far. A few collinear magnetic orders are tried wherever a moment survives, and the relaxation keeps the starting symmetry unless such an order lowers it. All this is at 0 K, for perfectly ordered crystals, without zero-point energy, spin–orbit coupling, a Hubbard U or long-range dispersion forces."}, "values": {"volume_Å3_per_atom": 19.55, "density_g_per_cm3": 3.27, "formation_energy_eV_per_atom": -0.663, "band_gap_eV": 1.59, "least_direct_gap_eV": 1.59, "magnetic_order": "none"}, "structure": {"cell": {"a": 7.658, "b": 6.522, "c": 6.262}, "sites": [["Cu", "4b", 0.248, 0.1772, 0], ["Mg", "2a", 0, 0.3461, 0.4896], ["Si", "2a", 0, 0.6777, 0.9916], ["S", "2a", 0, 0.3602, 0.889], ["S", "2a", 0, 0.695, 0.3377], ["S", "4b", 0.2281, 0.837, 0.8703]], "relaxed_in": "revPBE", "starting_structure": "a measured one from the Crystallography Open Database", "before_relaxation": {"space_group": "Pmn2_1", "cell": {"a": 7.563, "b": 6.448, "c": 6.179}, "sites": [["Cu", "4b", 0.2474, 0.1775, 0], ["Mg", "2a", 0, 0.3456, 0.4927], ["Si", "2a", 0, 0.6773, 0.9934], ["S", "2a", 0, 0.3632, 0.8857], ["S", "2a", 0, 0.6917, 0.3361], ["S", "4b", 0.2286, 0.8357, 0.8725]]}}, "measured": ["Measured at an unlisted temperature: a = 7.563 Å, b = 6.448 Å and c = 6.179 Å (Liu et al., Journal of Solid State Chemistry, 2013; COD 1562593). The relaxed volume is 3.8% larger. In the measured cell, the relaxed fractional coordinates put every atom within 0.04 Å of its measured place."], "notes_on_the_results": {"notes": ["Relaxed Cu₂MgSiS₄: space group Pmn2_1, 16 atoms in the primitive cell, 19.55 Å³ per atom, 3.27 g/cm³", "Neighbours: Cu has 4 S (2 at 2.33, 1 at 2.35 and 1 at 2.37 Å) [CuS₄ tetrahedron, angles 104 to 113°]. Mg has 4 S (1 at 2.47, 1 at 2.50 and 2 at 2.51 Å) [MgS₄ tetrahedron]. Si has 4 S at 2.17 Å [SiS₄ tetrahedron]. S1 has 1 Si at 2.17 Å, 2 Cu at 2.35 Å and 1 Mg at 2.50 Å. S2 has 1 Si at 2.17 Å, 2 Cu at 2.33 Å and 1 Mg at 2.47 Å. S3 has 1 Si at 2.17 Å, 2 Cu at 2.33 and 2.37 Å and 1 Mg at 2.51 Å. The shortest Cu–Mg distance is 3.66 Å, Cu–Si 3.75 Å, Mg–Si 3.80 Å and Cu–Cu 3.80 Å.", "Formation energy: −0.663 eV per atom, from fcc Cu (space group Fm-3m), hcp Mg (space group P6_3/mmc), Si (space group Fd-3m) and orthorhombic S₈ (space group Fddd).", "Magnetism: no moments survive from a start with parallel spins.", "Band gap (revPBE): 1.59 eV, direct, at Γ."]}, "run_times": {"this_calculation": ["revPBE single point, 2 runs (16 atoms): 24 s (120 k-points) and 27 s (36 k-points, spin-polarised) on 4 vCPUs.", "revPBE relaxation (16 atoms, 36 k-points, 6 steps): 25 s on 4 vCPUs (Intel Xeon).", "revPBE single point with band energies, 2 runs (16 atoms, 36 k-points): 7 s (bands at 4 k-points) and 18 s (bands at 55 k-points) on 4 vCPUs (AMD EPYC).", "Together these used 6.7 vCPU-minutes."]}}